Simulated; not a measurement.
{"formula": "Sr4RhNbO8", "space_group": "Cmmm", "property": "band gap", "method": {"name": "HSE06, without phonons or spin–orbit coupling, but for the values that name the coupling", "program": "dft"}, "notes": ["If this gap lies between the filled and the empty d levels of Rh, excitations within that shell can absorb light far below it.", "Coordinates of k are in the reciprocal axes of the conventional cell."], "values": {"band_gap_eV": 3.26, "gap_type": "indirect", "valence_top_at": "zone-boundary point k = (0.5, 0.5, 0.5)", "conduction_bottom_at": "zone-boundary point k = (0, 1, 0)", "least_direct_gap_eV": 3.3, "least_direct_gap_at": "zone-boundary point k = (0, 1, 0)", "band_gap_with_spin_orbit_eV": 3.25}, "structure": {"cell": {"a": 5.567, "b": 12.711, "c": 5.559}, "sites": [["Sr", "4i", 0, 0.3524, 0], ["Sr", "4j", 0, 0.1453, 0.5], ["Rh", "2a", 0, 0, 0], ["Nb", "2c", 0.5, 0, 0.5], ["O", "4i", 0, 0.1641, 0], ["O", "4j", 0, 0.3395, 0.5], ["O", "8o", 0.2527, 0, 0.2535]], "relaxed_in": "r²SCAN", "starting_structure": "a guess, made by putting other elements into another crystal's structure, and relaxing or resizing it with learned potentials"}, "ground_state": {"method": "r²SCAN", "program": "dft", "energy_above_hull_meV_per_atom": 0, "band_gap_eV": 1.74, "magnetic_order": "none"}, "notes_on_the_results": {"notes": ["The gap with spin–orbit coupling is HSE06's, less the 0.01 eV that the coupling takes from the gap in r²SCAN on this structure."], "on_the_method": {"known_error": "In our tests on 13 compounds of Ru, Rh or Os without moments, to which it gave under 2.3 eV, HSE06's gap was always wider than the measured one, by 0.35 eV on average."}}, "run_times": {"this_property": ["HSE06 single point with band energies (14 atoms, 48 k-points, bands at 4 k-points): 19 s on 16 vCPUs (AMD EPYC).", "r²SCAN+SOC single point with band energies (14 atoms, 48 k-points, with a search for the band edges over many further k-points): 18 s on 16 vCPUs (AMD EPYC).", "Together these used 9.9 vCPU-minutes.", "Of these, the runs added for a study of the band edges with spin–orbit coupling (methods run: r²SCAN+SOC) used 4.8 vCPU-minutes.", "A calculation may also rest on runs that weren't added for it."]}}